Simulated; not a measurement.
{"formula": "LuPbH", "space_group": "P-6m2", "property": "band gap", "method": {"name": "HSE06, without phonons or spin–orbit coupling, but for the values that name the coupling", "program": "dft", "known_error": "In our tests HSE06 closed several narrow gaps, of up to 0.3 eV, and an optical one of 0.75 eV. A zero can also be false where the real crystal has a lower symmetry."}, "structure": {"cell": {"a": 3.576, "c": 5.066}, "sites": [["Lu", "1a", 0, 0, 0], ["Pb", "1d", "1/3", "2/3", 0.5], ["H", "1e", "2/3", "1/3", 0]], "relaxed_in": "r²SCAN", "starting_structure": "a calculated one from the Open Quantum Materials Database"}, "values": {"band_gap_eV": 0.0, "band_gap_with_spin_orbit_eV": 0.0}, "ground_state": {"method": "r²SCAN", "program": "dft", "energy_above_hull_meV_per_atom": 0, "band_gap_eV": 0.0, "band_gap_with_spin_orbit_eV": 0.0, "magnetic_order": "none"}, "notes_on_the_results": {"notes": ["When HSE06 is made self-consistent with spin–orbit coupling, there is still no gap."]}, "run_times": {"this_property": ["HSE06 single point with band energies (3 atoms, 384 k-points, bands at 5 k-points): 14 s on 16 vCPUs (AMD EPYC).", "r²SCAN+SOC single point with band energies (3 atoms, 567 k-points, with a search for the band edges over many further k-points): 29 s on 4 vCPUs (Intel Xeon).", "HSE06+SOC single point with band energies (3 atoms, 384 k-points, bands at 3 k-points): 3.3 min on 16 vCPUs (Intel Xeon).", "Together these used 58 vCPU-minutes."]}}